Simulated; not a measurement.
{"material": "P4₁2₁2 Ti₅Si₄(001) on Fm-3m Co(100)", "family": "joints between two conductors", "design": {"substrate": "Co Fm-3m", "film": "Ti5Si4", "fit": 1}, "method": "One abrupt interface between two stoichiometric slabs in vacuum, at 0 K, with the film strained to the substrate. Indices are on the axes of each space group's standard setting. Each crystal was relaxed beforehand in r²SCAN+rVV10 in VASP. The learned potential PET-MAD ranked its faces and endings, and with D3 chose the arrangement, and but for magnetic metals and some other magnets set the film's thinning and inner displacements and each slab's far face, which DFT holds as they are. r²SCAN+rVV10 in our DFT code (PAW, 480 eV, dipole correction) relaxed up to 6 Å on each side of the interface, and the same atoms of each slab alone, for up to three pairs of endings. The values are those of the pair with the highest work of separation less the cost of its two cuts, which is the potential's less what the bare slabs gain in DFT.", "check_against_measurements": {"summary": "The works were compared with published values for 30 pairs. The 6 pairs of solid elements, whose values rest on estimated surface energies, were 0.27 J/m² off (root mean square), but the 24 of a metal on a carbide, nitride or boride, mostly measured as liquid drops and then raised by 28% (the median by which the solid metals' calculated surface energies exceed their liquids' measured surface tensions), were 1.3 J/m² too high on average, and their differences hardly beat predicting none (1.15 against 1.26 J/m²). The work functions of 41 faces, nearly all of elements, were 0.31 eV off, and 0.11 eV too low on average. Works between other compounds, and the distance, are unchecked. About a fifth of the library was added after this comparison: most of its magnets, ordered alloys and semimetals, every crystal of over 24 atoms, and those with Pr, Nd or a noble gas.", "properties": {"work of separation": {"bar": "missed, with an error in a change of 1.18 J/m², against a bar of 0.45 and 1.44 for predicting no change", "least_change_taken_as_resolved": "1.45 J/m²"}, "contact potential": {"bar": "missed, with an error in a change of 0.41 eV, against a bar of 0.30 and 0.82 for predicting no change", "least_change_taken_as_resolved": "0.45 eV"}}}, "warnings": ["Only those faces of Ti₅Si₄ that have small cells were tried, so it may have one of lower energy.", "Nothing tests how far the two crystals would react in time, or whether this interface could be grown. Other faces, endings or oxygen contents can give very different values."], "substrate": {"formula": "Co", "space_group": "Fm-3m", "lattice_lengths_A": [3.502, 3.502, 3.502], "face": "(100)", "cells_in_the_ending": 1, "outer_planes_before_relaxing": "Co, Co at 1.8 Å", "bare_work_function_eV": 4.42}, "film": {"formula": "Ti5Si4", "space_group": "P4_12_12", "lattice_lengths_A": [6.679, 6.679, 12.144], "face": "(001)", "cells_in_the_ending": 1, "outer_planes_before_relaxing": "Ti, Si₂ at 0.5 Å, Ti₂ at 1.1 Å, Si₂ at 1.8 Å", "on_the_relaxed_bare_face": "each element's outermost atom lies at a depth of 0.0 Å for Si and 0.2 Å for Ti", "note": "The lattice lengths are the unstrained crystal's, and the bare levels the strained film's.", "bare_work_function_eV": 4.41}, "fit": "1 cell of Ti₅Si₄(001) on 8 of Co(100), with [010] along [001], in 49.1 Å² and 92 atoms; the film is strained by +4.9% and +4.9% in the plane and −2.1% along its normal", "values": {"work_of_separation_J_per_m2": 4.04, "shortest_distance_across_A": 2.28, "contact_potential_eV": -0.01}, "standard_errors": {}, "definitions": {"work_of_separation_J_per_m2": "The energy to part the interface into two relaxed slabs, with the film still strained.", "shortest_distance_across_A": "The shortest distance between an atom of the substrate and one of the film.", "contact_potential_eV": "The film's work function less the substrate's, on the bare faces that join."}, "search": ["the learned potential PET-MAD, with D3's dispersion, relaxed 30 placings of 3 pairs of endings, and has a work of separation of 5.40 J/m² for this one", "Ti₅Si₄ ends, before relaxing and in one cell of its face, in Ti, Si₂ at 0.5 Å, Ti₂ at 1.1 Å, Si₂ at 1.8 Å", "Ti₅Si₄ is chiral, and the search may have laid it in either hand", "the potential has no spin, and was given Ni in place of Co", "in the search, ferromagnetic Co kept its bulk's structure throughout"], "other_endings": ["in the same DFT with Ti₅Si₄ ending in Ti, Ti at 0.4 Å, Si₂ at 0.9 Å, Ti₂ at 1.5 Å, which ranks 0.32 J/m² behind: contact potential −0.71 eV and work of separation 3.71 J/m², with a bare work function of 3.71 eV for Ti₅Si₄ and Si–Co nearest across (its joined cell's furthest atom, of Ti, moved 1.22 Å; less sure, for a rearranged joined cell)", "in the same DFT with Ti₅Si₄ ending in Si, Ti at 0.4 Å, Ti at 0.8 Å, Ti at 1.2 Å (the cut goes through a plane of Si₂, and leaves it partly filled, with Si), which ranks 0.46 J/m² behind: contact potential −0.40 eV and work of separation 3.70 J/m², with a bare work function of 4.03 eV for Ti₅Si₄ and Si–Co nearest across (its joined cell's furthest atom, of Ti, moved 0.40 Å)"], "bonding": "shortest distance across 2.28 Å (Si–Co, the film's atom first); contacts within 1.17 times their covalent radii and 0.7 Å of both atoms' shortest: Si–Co 32.6 per nm² at 2.28–2.50 Å, Ti–Co 24.5 per nm² at 2.59–2.79 Å", "structure": {"cell_A": [[4.953, 4.953, 0.0], [-4.953, 4.953, 0.0], [0.0, 0.0, 35.84]], "symbols": "Co Co Co Co Co Co Co Co Co Co Co Co Co Co Co Co Co Co Co Co Co Co Co Co Co Co Co Co Co Co Co Co Co Co Co Co Co Co Co Co Co Co Co Co Co Co Co Co Co Co Co Co Co Co Co Co Ti Ti Si Si Ti Ti Si Si Ti Ti Ti Si Si Ti Ti Si Si Ti Ti Ti Si Si Ti Ti Si Si Ti Ti Ti Si Si Ti Ti Si Si Ti", "substrate_atoms": 56, "positions_from_the_learned_potential_A": [[-2.48, 2.48, 6.62], [-1.24, 3.71, 8.37], [-2.48, 2.48, 10.13], [-1.24, 3.71, 11.88], [-2.48, 2.48, 13.63], [-1.24, 3.71, 15.38], [-2.48, 2.48, 17.13], [-2.48, 4.95, 6.62], [-1.24, 6.19, 8.37], [-2.48, 4.95, 10.13], [-1.24, 6.19, 11.88], [-2.48, 4.95, 13.63], [-1.24, 6.19, 15.38], [-2.48, 4.95, 17.13], [0.0, 0.0, 6.62], [1.24, 1.24, 8.37], [0.0, 0.0, 10.13], [1.24, 1.24, 11.88], [0.0, 0.0, 13.63], [1.24, 1.24, 15.38], [0.0, 0.0, 17.13], [0.0, 2.48, 6.62], [1.24, 3.71, 8.37], [0.0, 2.48, 10.13], [1.24, 3.71, 11.88], [0.0, 2.48, 13.63], [1.24, 3.71, 15.38], [0.0, 2.48, 17.13], [0.0, 4.95, 6.62], [1.24, 6.19, 8.37], [0.0, 4.95, 10.13], [1.24, 6.19, 11.88], [0.0, 4.95, 13.63], [1.24, 6.19, 15.38], [0.0, 4.95, 17.13], [0.0, 7.43, 6.62], [-3.71, 3.71, 8.37], [0.0, 7.43, 10.13], [-3.71, 3.71, 11.88], [0.0, 7.43, 13.63], [-3.71, 3.71, 15.38], [0.0, 7.43, 17.13], [2.48, 2.48, 6.62], [3.71, 3.71, 8.37], [2.48, 2.48, 10.13], [3.71, 3.71, 11.88], [2.48, 2.48, 13.63], [3.71, 3.71, 15.38], [2.48, 2.48, 17.13], [2.48, 4.95, 6.62], [-1.24, 1.24, 8.37], [2.48, 4.95, 10.13], [-1.24, 1.24, 11.88], [2.48, 4.95, 13.63], [-1.24, 1.24, 15.38], [2.48, 4.95, 17.13], [-3.2, 6.57, 29.22], [0.18, 6.72, 28.63], [0.4, 3.75, 28.75], [0.37, 9.39, 28.43], [-2.08, 4.18, 27.96], [2.82, 4.09, 27.86], [2.33, 6.58, 27.3], [-1.79, 6.56, 27.14], [0.36, 1.66, 26.82], [0.3, 4.88, 26.42], [0.3, 8.02, 26.01], [-1.66, 3.16, 25.66], [2.32, 3.15, 25.44], [2.71, 5.61, 24.96], [-2.21, 5.56, 24.85], [-4.67, 5.17, 24.4], [0.29, 6.11, 24.18], [0.27, 3.16, 23.81], [-2.95, 3.14, 23.44], [-1.24, 8.05, 23.13], [3.7, 6.13, 22.69], [-1.27, 5.25, 22.48], [-3.76, 5.59, 21.71], [1.25, 5.64, 21.67], [1.6, 3.13, 21.6], [0.66, 8.04, 21.36], [-1.2, 3.17, 21.08], [3.64, 4.47, 20.79], [-1.25, 6.34, 19.97], [-3.61, 6.18, 18.69], [1.14, 6.16, 18.7], [1.23, 3.69, 19.18], [-3.71, 3.72, 19.07], [-1.23, 3.85, 18.63], [-1.25, 8.61, 18.49], [-1.23, 1.29, 18.96]], "relaxed_positions_A": [[-2.48, 2.48, 6.62], [-1.24, 3.71, 8.37], [-2.48, 2.48, 10.13], [-1.24, 3.71, 11.88], [-2.47, 2.48, 13.63], [-1.24, 3.72, 15.39], [-2.5, 2.48, 17.1], [-2.48, 4.95, 6.62], [-1.24, 6.19, 8.37], [-2.48, 4.95, 10.13], [-1.24, 6.19, 11.88], [-2.48, 4.95, 13.63], [-1.24, 6.19, 15.37], [-2.46, 4.98, 17.09], [0.0, 0.0, 6.62], [1.24, 1.24, 8.37], [0.0, 0.0, 10.13], [1.24, 1.24, 11.88], [-0.0, -0.0, 13.64], [1.24, 1.24, 15.35], [0.04, 0.02, 17.05], [0.0, 2.48, 6.62], [1.24, 3.71, 8.37], [0.0, 2.48, 10.13], [1.24, 3.71, 11.88], [-0.0, 2.48, 13.63], [1.23, 3.72, 15.38], [0.03, 2.49, 17.09], [0.0, 4.95, 6.62], [1.24, 6.19, 8.37], [0.0, 4.95, 10.13], [1.24, 6.19, 11.88], [-0.0, 4.95, 13.63], [1.24, 6.2, 15.35], [0.0, 4.98, 17.1], [0.0, 7.43, 6.62], [-3.71, 3.71, 8.37], [0.0, 7.43, 10.13], [-3.71, 3.71, 11.88], [-0.0, 7.43, 13.63], [-3.71, 3.71, 15.39], [0.01, 7.38, 17.09], [2.48, 2.48, 6.62], [3.71, 3.71, 8.37], [2.48, 2.48, 10.13], [3.71, 3.71, 11.88], [2.48, 2.48, 13.63], [3.72, 3.71, 15.4], [2.46, 2.43, 17.08], [2.48, 4.95, 6.62], [-1.24, 1.24, 8.37], [2.48, 4.95, 10.13], [-1.24, 1.24, 11.88], [2.48, 4.95, 13.63], [-1.24, 1.25, 15.4], [2.43, 4.97, 17.05], [-3.19, 6.54, 29.28], [0.19, 6.7, 28.69], [0.41, 3.73, 28.82], [0.37, 9.37, 28.49], [-2.08, 4.15, 28.02], [2.82, 4.07, 27.92], [2.33, 6.56, 27.36], [-1.79, 6.54, 27.2], [0.36, 1.64, 26.88], [0.3, 4.86, 26.49], [0.31, 8.0, 26.07], [-1.66, 3.14, 25.73], [2.32, 3.12, 25.51], [2.71, 5.59, 25.02], [-2.21, 5.54, 24.91], [-4.67, 5.15, 24.46], [0.29, 6.08, 24.25], [0.27, 3.13, 23.88], [-2.95, 3.12, 23.5], [-1.26, 8.03, 23.19], [3.72, 6.12, 22.75], [-1.27, 5.26, 22.52], [-3.76, 5.55, 21.76], [1.26, 5.61, 21.77], [1.6, 3.1, 21.65], [0.64, 8.0, 21.41], [-1.18, 3.18, 21.14], [3.65, 4.47, 20.85], [-1.22, 6.29, 19.93], [-3.62, 6.19, 18.8], [1.17, 6.18, 18.84], [1.23, 3.72, 19.22], [-3.72, 3.75, 19.12], [-1.23, 3.84, 18.71], [-1.26, 8.64, 18.53], [-1.23, 1.29, 19.01]], "largest_force_eV_per_A": 0.044}, "run_times": ["structure search with the learned potential PET-MAD and D3 (92 atoms): 190 s on 16 vCPUs (AMD EPYC).", "r²SCAN+rVV10 relaxation of a slab in our DFT code, 6 runs (36 to 92 atoms): 44 to 2,584 s each on 16 vCPUs (Intel Xeon).", "r²SCAN+rVV10 single point of a slab in our DFT code, 3 runs (92 atoms): 510 to 871 s each on 60 vCPUs (Intel Xeon).", "r²SCAN+rVV10 single point of a slab in our DFT code, 4 runs (36 to 56 atoms): 43 to 206 s each on 16 vCPUs (AMD EPYC, Intel Xeon).", "r²SCAN+rVV10 relaxation of a slab in our DFT code (92 atoms): 3,453 s on 16 vCPUs (Intel Xeon)."]}